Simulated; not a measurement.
{"formula": "La3Ag4Sn2", "space_group": "C2/m", "property": "Mössbauer parameters", "of": {"nucleus": "119Sn"}, "method": {"name": "r²SCAN", "program": "dft", "known_error": "In our tests its isomer shifts missed 27 measured ones by 0.12 mm/s on average, and its splittings were typically a quarter off, and too large for tin(II)."}, "notes": ["The parameters are for atoms at rest. Velocities are for the γ ray of 23.87 keV. The splitting has the sign of eQVzz, for the excited level's tabulated quadrupole moment Q of −132 mb (Stone, IAEA, INDC(NDS)-0833, 2021).", "The isomer shift is against CaSnO₃ or SnO₂, from the density at the nucleus by a straight line that is fitted to the measured shifts of 27 sites. How well it ranks similar crystals hasn't been tested.", "Spin–orbit coupling is left out, which can move the gradients at and beside Sn. In our tests it moved some heavy elements' by next to nothing, and Bi's in Bi₂Se₃ by over half."], "structure": {"cell": {"a": 11.525, "b": 4.763, "c": 9.339, "beta": 111.88}, "sites": [["La", "2a", 0, 0, 0], ["La", "4i", 0.3389, 0, 0.3291], ["Ag", "4i", 0.0675, 0, 0.4046], ["Ag", "4i", 0.2845, 0, 0.9533], ["Sn", "4i", 0.3854, 0, 0.7209]], "relaxed_in": "r²SCAN", "starting_structure": "a calculated one from the Alexandria database"}, "values": {"sites": {"Sn": {"isomer_shift_mm_per_s": 1.8, "quadrupole_splitting_mm_per_s": -0.12, "Vzz_1e21_V_per_m2": 1.33, "asymmetry": 0.61, "Vzz_axis": "along c"}}}, "ground_state": {"method": "r²SCAN", "program": "dft", "energy_above_hull_meV_per_atom": 32, "magnetic_order": "none"}, "notes_on_the_results": {"notes": ["By Löwdin's projections, Sn's valence shell holds 1.44 s and 3.41 p electrons, of which the p orbital along the axis of Vzz holds 1.12 electrons, and the two across it 1.14 each on average. These counts move charge from anions to cations, so they compare only between sites with like neighbours, and to about 0.03 electron. In our tests an imbalance of under 0.2 electron followed the gradient poorly. In a few test crystals an s electron was worth about +3.6 mm/s of shift, and a p electron −0.4."]}, "run_times": {"this_property": ["r²SCAN single point with electric field gradients, 2 runs (9 atoms): 20 s (810 k-points) and 52 s (1,728 k-points) on 16 vCPUs (AMD EPYC).", "r²SCAN single point (9 atoms, 480 k-points): 23 s on 16 vCPUs (AMD EPYC).", "Together these used 25 vCPU-minutes."]}}